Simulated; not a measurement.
{"formula": "Bi2InNbO7", "space_group": "Imma", "property": "refractive index and optical absorption", "method": {"name": "r²SCAN by independent particles, moved to HSE06's gap, without excitons, local fields, phonons or spin–orbit coupling", "program": "dft", "known_error": "In our tests on 54 crystals with direct gaps over 1.2 eV, it missed the refractive index measured below the gap by 3% on average, while Abbe numbers were about a quarter too high, and absorption near the edge was often only half the measured."}, "notes": ["If p, d or f levels of Bi form a band edge, spin–orbit coupling mixes them, which can brighten a weak or forbidden transition, though not one that parity forbids, and can shrink the spread between polarisations.", "The onsets share the error of HSE06's gap. In our tests on 25 oxides of early transition metals to which it gave 2 to 4 eV, HSE06 missed the measured gap, mostly an edge of absorption, by 0.4 eV on average, and was usually too wide.", "Coordinates of k are in the reciprocal axes of the conventional cell.", "The remaining notes are on the crystal's structure and ground state.", "The gap of an oxide of Zn, Cd, In or tetravalent Sn in r²SCAN is often half the real one.", "With spin–orbit coupling a gap in r²SCAN is usually too narrow, so it needn't be nearer the real one than the gap without."], "caution": "Some of these results are doubtful; see the notes after them.", "values": {"refractive_index_at_long_wavelengths": 2.43, "electronic_permittivity": 5.91, "refractive_index_at_589_nm": 2.56, "refractive_index_at_589_nm_by_polarisation": {"along a": 2.61, "along b": 2.54, "along c": 2.52}, "birefringence_at_long_wavelengths": 0.058, "birefringence_at_589_nm": 0.083, "abbe_number": 15, "onset_of_direct_absorption_at_1_per_μm_eV": 3.48, "onset_above_band_gap_eV": 0.38, "onset_of_direct_absorption_at_10_per_μm_eV": 3.8, "direct_absorption_at_589_nm_per_μm": 0, "efficiency_of_an_ideal_solar_cell_0.5_μm_thick_by_direct_absorption_percent": 1.4}, "structure": {"cell": {"a": 7.479, "b": 7.578, "c": 10.682}, "sites": [["Bi", "4a", 0, 0, 0], ["Bi", "4c", 0.25, 0.25, 0.25], ["In", "4d", 0.25, 0.25, 0.75], ["Nb", "4b", 0, 0, 0.5], ["O", "4e", 0, 0.25, 0.1295], ["O", "4e", 0, 0.25, 0.4518], ["O", "4e", 0, 0.25, 0.8492], ["O", "16j", 0.1955, 0.0259, 0.6256]], "relaxed_in": "r²SCAN", "starting_structure": "a calculated one from the Materials Project"}, "ground_state": {"method": "r²SCAN", "program": "dft", "energy_above_hull_meV_per_atom": 58, "magnetic_order": "none"}, "notes_on_the_results": {"notes": ["Every transition is moved up by 0.71 eV, which makes the least direct gap 3.10 eV, as in HSE06. That is also its band gap.", "The transition across r²SCAN's least direct gap, at the zone-boundary point k = (0, 0, 1), is forbidden or nearly so: its Kane energy 2|p|²/m is under 0.01 eV. The first transition at that point whose mean Kane energy is 1 eV or more lies 0.50 eV higher.", "Direct absorption that is under 1 per μm, but can still matter in a thick piece, begins at the least direct gap of 3.10 eV.", "Some polarisation reaches 1 per μm at 3.42 eV, and at 3.53 eV all of them do, a spread of 0.11 eV. By axis, it is first reached at 3.53 eV along a, 3.42 eV along b and 3.52 eV along c.", "Up to 10 eV, the mean ε₂, smoothed by 0.1 eV, has a peak of 9.2 at 5.4 eV.", "Sunlight (AM1.5G) offers 1.4 mA/cm² above the band gap of 3.10 eV, of which a film 500 nm thick on a mirror, with no reflection at its front, absorbs 0.5. With only the radiative loss of a perfect absorber with that gap, a film's efficiency would be 1.4%.", "Spin–orbit coupling, which is left out, narrows the least direct gap by 0.39 eV, and may move the onsets by as much. The Abbe number would be lower, with the edge so near to blue light. A solar cell's efficiency could be far from this one."]}, "run_times": {"this_property": ["HSE06 single point with band energies (22 atoms, 3×3×3 k-mesh, bands at 6 k-points): 23 s on 16 vCPUs (AMD EPYC).", "r²SCAN single point with independent-particle optics (22 atoms, 72 k-points, 36-point k-mesh for the optics, 174 bands, k·p interpolation between the k-points): 1.8 min on 4 vCPUs (AMD EPYC).", "r²SCAN single point with independent-particle optics (22 atoms, 72 k-points, 1 k-point for the optics, 42 empty bands): 26 s on 4 vCPUs (AMD EPYC).", "Together these used 15 vCPU-minutes."]}}